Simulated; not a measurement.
{"material": "amorphous Hf₀.₉Sc₀.₁O₁.₉₅ on Si", "family": "amorphous oxides melted in DFT on cubic channels", "design": {"channel": "Si", "host": "Hf", "guest": "Sc", "share": 0.1, "nitrogen": 0}, "what": "one periodic stack of amorphous Hf₀.₉Sc₀.₁O₁.₉₅ and Si(001), with two interfaces", "formula": "Hf34Sc4O90Si88", "method": "A stack is periodic, with two abrupt interfaces on Si(001), and has no native oxide, interlayer, hydrogen or fixed charge. The insulator has just enough extra anions to take the electrons of the faces' cut bonds. The insulator was first melted and quenched between the faces by the learned potential PET-MAD. It was melted again by Langevin dynamics in r²SCAN (420 eV, Γ point, steps of 3 fs, every mass set to 25 u), for 3.6 ps at 4500 K, and cooled over 8.1 ps. The channel was held as the potential had left it, and its outer three planes were freed below 1100 K. Then r²SCAN relaxed it for up to about eight steps at one k-point, with the channel's inner planes held, and lined up the two sides by the potentials at their atoms. The insulator's edges are medians over 6 cells of the glass alone, which PET-MAD quenched and r²SCAN relaxed. They are from PBE0 with 1/ε∞ of exact exchange, in one snapshot of PET-MAD's zero-point and 300 K vibrations. The channel's edges are HSE06's at r²SCAN's lattice, with the valence edge raised as spin–orbit coupling raises r²SCAN's. The code is our DFT code, but for the channel's lattice and spin–orbit shift and the glass's ε∞, which are VASP's.", "check_against_measurements": {"summary": "This method failed its check, on eight pairs whose measured values were already known, all by internal photoemission in one group. The insulator's conduction edge over the channel's valence edge was 0.46 eV off about its mean miss (root mean square), where 0.35 was asked. The same stacks gave about 0.6 without the DFT melt, and one value for every pair would give 0.22. The edge lay 0.4 eV too low on silicon, on average, with ZrO₂'s 0.9 eV too low, and 0.4 eV too high on Ge and GaAs. Barriers for holes weren't scored. The channel's gap, which the barrier for electrons subtracts, is unchecked, as are the density, the permittivity and the bonds.", "properties": {}}, "caveats": ["The channel's faces keep much of the shape that the potential gave them. In trials, about three quarters of silicon's bonds to the insulator outlasted the DFT melt, and a third of Ge's and GaAs's. A silica-rich glass may melt only in part, as half or more of a silica layer's bonds outlasted it too.", "A stack has a gap if r²SCAN gives it over 0.3 eV at its one k-point. The others are averaged in, and the mean is unsound if they are the majority.", "By our own rule, a cell is partly crystallised if its cations' strongest Bragg peak is over half a perfect crystal's. Glassy ones have 0.15 to 0.4 of it, and some lie between.", "The hybrid's gaps of these glasses can miss those of real films by about 2 eV either way. Silica's is 9.9 eV against a measured 8.9 (Afanas'ev and Stesmans, 2000)."], "against_photoemission": "This very pair wasn't compared. In the check's HfO₂ on Si, the insulator's conduction edge over the channel's valence edge is 0.22 eV below the median of 3 series of measurements (whose values span 0.1 eV), and the barrier for holes is 0.84 eV above the median of 6 series of measurements (whose values span 0.6 eV). In the check's Hf₀.₉Si₀.₁O₂ on Si, without the DFT melt, the insulator's conduction edge over the channel's valence edge is 0.25 eV below one group's measured value, and the barrier for holes is 0.63 eV above one group's measured value. This design may miss by another amount.", "this_stack": {"electron_barrier_ev": 2.088, "hole_barrier_ev": 2.858, "r2scan_gap_at_one_k_point_ev": 0.692}, "mean_of_all_stacks": {"electron_barrier_ev": 1.603, "hole_barrier_ev": 3.341, "percent_with_a_gap": 100.0}, "partly_crystallised": false, "strongest_bragg_peak_of_the_cations": 0.246, "mean_atom_of_the_channel_faces": {"bonds_to_insulator_anions": 1.938, "bonds_to_insulator_cations": 0.0, "bonds_along_the_face": 0.0, "share_with_under_four_bonds": 0.188}, "largest_force_left_ev_angstrom": 0.045, "without_the_dft_melt": {"electron_barrier_ev": 0.982, "hole_barrier_ev": 3.964}, "share_of_face_bonds_that_outlasted_the_dft_melt": 0.72, "share_of_insulator_bonds_that_outlasted_it": 0.16, "oxygen_oxygen_bonds": 0, "structure_from_learned_potential": {"lattice_angstrom": [[10.88, 0.0, 0.0], [0.0, 10.88, 0.0], [0.0, 0.0, 31.026]], "sites_fractional": [["Si", 0.9648, 0.9742, 0.4433], ["Si", 0.274, 0.2601, 0.4426], ["Si", 0.0264, 0.5309, 0.4468], ["Si", 0.2383, 0.7322, 0.4376], ["Si", 0.5206, 0.0037, 0.4364], ["Si", 0.7091, 0.2234, 0.4393], ["Si", 0.4693, 0.4782, 0.4426], ["Si", 0.759, 0.7711, 0.4336], ["Si", 0.1245, 0.3744, 0.4019], ["Si", 0.3758, 0.1211, 0.3962], ["Si", 0.1223, 0.8799, 0.3988], ["Si", 0.375, 0.6207, 0.3943], ["Si", 0.6146, 0.3744, 0.3965], ["Si", 0.87, 0.1266, 0.399], ["Si", 0.6279, 0.8781, 0.3881], ["Si", 0.8759, 0.62, 0.3982], ["Si", 0.9998, 0.2515, 0.3549], ["Si", 0.2475, 0.9998, 0.3525], ["Si", 0.9999, 0.749, 0.3529], ["Si", 0.2448, 0.4959, 0.3522], ["Si", 0.4965, 0.2482, 0.3508], ["Si", 0.7555, 0.0061, 0.3492], ["Si", 0.4983, 0.7474, 0.3499], ["Si", 0.7484, 0.4975, 0.3532], ["Si", 0.125, 0.125, 0.3068], ["Si", 0.375, 0.375, 0.3068], ["Si", 0.125, 0.625, 0.3068], ["Si", 0.375, 0.875, 0.3068], ["Si", 0.625, 0.125, 0.3068], ["Si", 0.875, 0.375, 0.3068], ["Si", 0.625, 0.625, 0.3068], ["Si", 0.875, 0.875, 0.3068], ["Si", 0.0, 0.0, 0.263], ["Si", 0.25, 0.25, 0.263], ["Si", 0.0, 0.5, 0.263], ["Si", 0.25, 0.75, 0.263], ["Si", 0.5, 0.0, 0.263], ["Si", 0.75, 0.25, 0.263], ["Si", 0.5, 0.5, 0.263], ["Si", 0.75, 0.75, 0.263], ["Si", 0.125, 0.375, 0.2192], ["Si", 0.375, 0.125, 0.2192], ["Si", 0.125, 0.875, 0.2192], ["Si", 0.375, 0.625, 0.2192], ["Si", 0.625, 0.375, 0.2192], ["Si", 0.875, 0.125, 0.2192], ["Si", 0.625, 0.875, 0.2192], ["Si", 0.875, 0.625, 0.2192], ["Si", 0.0, 0.25, 0.1753], ["Si", 0.25, 0.0, 0.1753], ["Si", 0.0, 0.75, 0.1753], ["Si", 0.25, 0.5, 0.1753], ["Si", 0.5, 0.25, 0.1753], ["Si", 0.75, 0.0, 0.1753], ["Si", 0.5, 0.75, 0.1753], ["Si", 0.75, 0.5, 0.1753], ["Si", 0.125, 0.125, 0.1315], ["Si", 0.375, 0.375, 0.1315], ["Si", 0.125, 0.625, 0.1315], ["Si", 0.375, 0.875, 0.1315], ["Si", 0.625, 0.125, 0.1315], ["Si", 0.875, 0.375, 0.1315], ["Si", 0.625, 0.625, 0.1315], ["Si", 0.875, 0.875, 0.1315], ["Si", 0.9994, 0.9957, 0.0865], ["Si", 0.2525, 0.25, 0.0886], ["Si", 0.9987, 0.4983, 0.0871], ["Si", 0.2451, 0.7572, 0.086], ["Si", 0.5054, 0.9934, 0.0868], ["Si", 0.7458, 0.2561, 0.0882], ["Si", 0.4927, 0.5057, 0.0892], ["Si", 0.7549, 0.7503, 0.0845], ["Si", 0.1295, 0.3756, 0.0449], ["Si", 0.3746, 0.1189, 0.0465], ["Si", 0.1127, 0.8674, 0.0374], ["Si", 0.379, 0.6368, 0.0445], ["Si", 0.6076, 0.3769, 0.0461], ["Si", 0.8791, 0.1336, 0.0468], ["Si", 0.6345, 0.8788, 0.0383], ["Si", 0.872, 0.613, 0.04], ["Si", 0.0247, 0.2329, 0.0006], ["Si", 0.227, 0.0233, 0.0028], ["Si", 0.0159, 0.7031, 0.9912], ["Si", 0.2424, 0.5189, 0.0045], ["Si", 0.506, 0.231, 0.001], ["Si", 0.7398, 0.0421, 0.9991], ["Si", 0.5292, 0.7261, 0.9974], ["Si", 0.7176, 0.5032, 0.9998], ["Hf", 0.5067, 0.7439, 0.4968], ["O", 0.3757, 0.7398, 0.8004], ["O", 0.114, 0.6763, 0.8525], ["O", 0.182, 0.0736, 0.6511], ["O", 0.1505, 0.968, 0.5522], ["O", 0.2692, 0.2269, 0.7031], ["O", 0.6614, 0.2364, 0.8006], ["O", 0.2315, 0.2115, 0.8777], ["O", 0.4627, 0.5997, 0.6447], ["O", 0.2133, 0.2419, 0.7957], ["O", 0.8608, 0.6731, 0.7891], ["O", 0.1576, 0.21, 0.5831], ["Hf", 0.4984, 0.7705, 0.755], ["O", 0.951, 0.4824, 0.8488], ["O", 0.026, 0.7493, 0.5448], ["Hf", 0.0317, 0.6118, 0.7926], ["Hf", 0.6147, 0.5413, 0.5643], ["Hf", 0.7193, 0.5694, 0.7645], ["O", 0.9054, 0.1076, 0.5696], ["Hf", 0.4284, 0.9303, 0.9219], ["O", 0.3004, 0.7603, 0.4869], ["O", 0.1387, 0.7676, 0.776], ["O", 0.8253, 0.9263, 0.6755], ["O", 0.6123, 0.8363, 0.6505], ["O", 0.286, 0.0153, 0.7651], ["Hf", 0.499, 0.2869, 0.6057], ["O", 0.2821, 0.5401, 0.7232], ["Hf", 0.6547, 0.0071, 0.6789], ["O", 0.9378, 0.6389, 0.6254], ["O", 0.4407, 0.2527, 0.9546], ["O", 0.865, 0.8644, 0.4519], ["O", 0.3358, 0.8426, 0.584], ["Hf", 0.7572, 0.8542, 0.7897], ["Hf", 0.4273, 0.7921, 0.6386], ["O", 0.3747, 0.8109, 0.7071], ["O", 0.8401, 0.3717, 0.6664], ["Hf", 0.2094, 0.7031, 0.7096], ["O", 0.9872, 0.2695, 0.4958], ["O", 0.2485, 0.6914, 0.6477], ["O", 0.4218, 0.1463, 0.5804], ["Hf", 0.5806, 0.2602, 0.7259], ["O", 0.7526, 0.4148, 0.9604], ["O", 0.4823, 0.9202, 0.4773], ["O", 0.5599, 0.0421, 0.9097], ["Hf", 0.9571, 0.5194, 0.6742], ["O", 0.321, 0.3473, 0.6335], ["O", 0.9705, 0.7026, 0.9414], ["Hf", 0.9031, 0.2581, 0.7168], ["O", 0.6735, 0.7377, 0.4743], ["O", 0.1319, 0.1323, 0.9887], ["O", 0.5488, 0.3443, 0.6678], ["Hf", 0.5187, 0.3546, 0.8198], ["O", 0.6369, 0.1568, 0.9904], ["Hf", 0.0827, 0.9661, 0.7654], ["O", 0.7346, 0.2902, 0.4844], ["O", 0.5644, 0.6254, 0.7253], ["Hf", 0.2896, 0.1, 0.8278], ["O", 0.9947, 0.0069, 0.4938], ["Hf", 0.1552, 0.2722, 0.6446], ["Sc", 0.2896, 0.0354, 0.5946], ["Hf", 0.9414, 0.9216, 0.5564], ["O", 0.4332, 0.3432, 0.7637], ["O", 0.6956, 0.6021, 0.6194], ["O", 0.296, 0.9821, 0.9587], ["O", 0.3728, 0.3689, 0.4564], ["Hf", 0.6211, 0.5232, 0.6737], ["O", 0.6323, 0.9029, 0.7441], ["Hf", 0.3178, 0.0474, 0.7011], ["O", 0.2271, 0.1864, 0.4849], ["O", 0.4234, 0.4108, 0.8697], ["O", 0.4634, 0.1678, 0.8365], ["O", 0.6265, 0.6172, 0.9853], ["Hf", 0.2396, 0.3719, 0.7438], ["O", 0.7357, 0.249, 0.8801], ["Hf", 0.797, 0.7717, 0.6312], ["O", 0.6679, 0.4691, 0.819], ["Sc", 0.0376, 0.5747, 0.9008], ["O", 0.3988, 0.9754, 0.6478], ["O", 0.4998, 0.097, 0.7097], ["O", 0.6697, 0.3427, 0.5837], ["O", 0.07, 0.3609, 0.7037], ["O", 0.5007, 0.5566, 0.4861], ["O", 0.9625, 0.2345, 0.8365], ["Hf", 0.6342, 0.1082, 0.857], ["O", 0.7924, 0.6028, 0.699], ["Hf", 0.8212, 0.3453, 0.827], ["O", 0.1312, 0.6367, 0.4519], ["O", 0.127, 0.8963, 0.7052], ["Hf", 0.2062, 0.7838, 0.5432], ["O", 0.9665, 0.28, 0.9559], ["O", 0.9874, 0.5123, 0.4976], ["O", 0.875, 0.3871, 0.7661], ["Hf", 0.3235, 0.3441, 0.916], ["O", 0.4492, 0.4489, 0.5765], ["O", 0.677, 0.131, 0.632], ["Sc", 0.0237, 0.5642, 0.5715], ["O", 0.6628, 0.4206, 0.731], ["O", 0.6343, 0.7129, 0.7967], ["Hf", 0.1092, 0.3335, 0.8431], ["Hf", 0.2355, 0.8035, 0.8319], ["O", 0.3142, 0.4622, 0.9641], ["O", 0.8075, 0.0525, 0.9533], ["Hf", 0.8218, 0.2387, 0.6086], ["Hf", 0.0892, 0.1558, 0.5255], ["O", 0.5307, 0.7074, 0.5573], ["O", 0.7866, 0.8405, 0.5745], ["O", 0.0421, 0.6143, 0.7229], ["O", 0.6166, 0.1106, 0.4517], ["O", 0.7531, 0.5356, 0.5269], ["O", 0.1374, 0.4582, 0.7928], ["O", 0.3492, 0.9253, 0.8645], ["O", 0.7394, 0.1618, 0.7165], ["O", 0.1439, 0.9696, 0.8283], ["O", 0.1341, 0.608, 0.984], ["O", 0.4802, 0.7805, 0.9514], ["Hf", 0.8573, 0.3861, 0.5163], ["Hf", 0.0063, 0.9981, 0.667], ["O", 0.9184, 0.3815, 0.5772], ["O", 0.1104, 0.4658, 0.6285], ["O", 0.156, 0.433, 0.8969], ["O", 0.9183, 0.9135, 0.7755], ["O", 0.211, 0.6028, 0.5648], ["Sc", 0.7938, 0.2418, 0.9428], ["Hf", 0.3035, 0.5247, 0.6153], ["O", 0.011, 0.1059, 0.7302], ["O", 0.712, 0.9595, 0.837], ["O", 0.9885, 0.8871, 0.618], ["O", 0.9595, 0.1792, 0.6533]]}, "structure_after_r2scan_melt": {"lattice_angstrom": [[10.88, 0.0, 0.0], [0.0, 10.88, 0.0], [0.0, 0.0, 31.026]], "sites_fractional": [["Si", 0.9861, 0.9684, 0.4369], ["Si", 0.2829, 0.2738, 0.4419], ["Si", 0.04, 0.5208, 0.4405], ["Si", 0.2444, 0.7295, 0.4417], ["Si", 0.5404, 0.0276, 0.4242], ["Si", 0.7343, 0.2257, 0.4344], ["Si", 0.4901, 0.4783, 0.4385], ["Si", 0.7751, 0.7622, 0.4485], ["Si", 0.1348, 0.3713, 0.397], ["Si", 0.3749, 0.1297, 0.394], ["Si", 0.1287, 0.8627, 0.395], ["Si", 0.38, 0.6222, 0.3963], ["Si", 0.6304, 0.3721, 0.3941], ["Si", 0.8818, 0.1176, 0.3948], ["Si", 0.6408, 0.8601, 0.3964], ["Si", 0.8813, 0.627, 0.4003], ["Si", 0.0011, 0.2487, 0.352], ["Si", 0.2506, 0.9961, 0.3517], ["Si", 0.9986, 0.7445, 0.3504], ["Si", 0.2511, 0.5011, 0.3506], ["Si", 0.5015, 0.2517, 0.349], ["Si", 0.7509, 0.0017, 0.3502], ["Si", 0.4996, 0.7515, 0.3515], ["Si", 0.7584, 0.5043, 0.3533], ["Si", 0.125, 0.125, 0.3068], ["Si", 0.375, 0.375, 0.3068], ["Si", 0.125, 0.625, 0.3068], ["Si", 0.375, 0.875, 0.3068], ["Si", 0.625, 0.125, 0.3068], ["Si", 0.875, 0.375, 0.3068], ["Si", 0.625, 0.625, 0.3068], ["Si", 0.875, 0.875, 0.3068], ["Si", 0.0, 0.0, 0.263], ["Si", 0.25, 0.25, 0.263], ["Si", 0.0, 0.5, 0.263], ["Si", 0.25, 0.75, 0.263], ["Si", 0.5, 0.0, 0.263], ["Si", 0.75, 0.25, 0.263], ["Si", 0.5, 0.5, 0.263], ["Si", 0.75, 0.75, 0.263], ["Si", 0.125, 0.375, 0.2192], ["Si", 0.375, 0.125, 0.2192], ["Si", 0.125, 0.875, 0.2192], ["Si", 0.375, 0.625, 0.2192], ["Si", 0.625, 0.375, 0.2192], ["Si", 0.875, 0.125, 0.2192], ["Si", 0.625, 0.875, 0.2192], ["Si", 0.875, 0.625, 0.2192], ["Si", 0.0, 0.25, 0.1753], ["Si", 0.25, 0.0, 0.1753], ["Si", 0.0, 0.75, 0.1753], ["Si", 0.25, 0.5, 0.1753], ["Si", 0.5, 0.25, 0.1753], ["Si", 0.75, 0.0, 0.1753], ["Si", 0.5, 0.75, 0.1753], ["Si", 0.75, 0.5, 0.1753], ["Si", 0.125, 0.125, 0.1315], ["Si", 0.375, 0.375, 0.1315], ["Si", 0.125, 0.625, 0.1315], ["Si", 0.375, 0.875, 0.1315], ["Si", 0.625, 0.125, 0.1315], ["Si", 0.875, 0.375, 0.1315], ["Si", 0.625, 0.625, 0.1315], ["Si", 0.875, 0.875, 0.1315], ["Si", 0.9939, 0.0005, 0.0852], ["Si", 0.2513, 0.249, 0.0866], ["Si", 0.9942, 0.4982, 0.087], ["Si", 0.2484, 0.7539, 0.0863], ["Si", 0.4937, 0.0088, 0.0867], ["Si", 0.7473, 0.2491, 0.0859], ["Si", 0.4949, 0.4978, 0.0855], ["Si", 0.7555, 0.7489, 0.0866], ["Si", 0.1151, 0.3682, 0.0443], ["Si", 0.3667, 0.1239, 0.038], ["Si", 0.1133, 0.8674, 0.0409], ["Si", 0.3675, 0.6179, 0.0427], ["Si", 0.6125, 0.366, 0.0426], ["Si", 0.8548, 0.1137, 0.0399], ["Si", 0.6318, 0.8922, 0.0487], ["Si", 0.8684, 0.6163, 0.0407], ["Si", 0.0034, 0.2409, 0.9949], ["Si", 0.2091, 0.0203, 0.9994], ["Si", 0.0183, 0.7126, 0.9971], ["Si", 0.2244, 0.5072, 0.0004], ["Si", 0.516, 0.2246, 0.9924], ["Si", 0.7524, 0.07, 0.9697], ["Si", 0.4965, 0.7075, 0.9893], ["Si", 0.7111, 0.5112, 0.0006], ["Hf", 0.6379, 0.6268, 0.5273], ["O", 0.8489, 0.1863, 0.7972], ["O", 0.8885, 0.6349, 0.7324], ["O", 0.43, 0.036, 0.8011], ["O", 0.0057, 0.2121, 0.5403], ["O", 0.4656, 0.8992, 0.6108], ["O", 0.996, 0.47, 0.919], ["O", 0.129, 0.2186, 0.8035], ["O", 0.059, 0.7594, 0.7866], ["O", 0.2445, 0.2244, 0.8886], ["O", 0.6503, 0.1482, 0.8402], ["O", 0.6497, 0.6539, 0.7231], ["Hf", 0.5715, 0.9796, 0.8431], ["O", 0.8362, 0.4546, 0.7851], ["O", 0.6604, 0.8178, 0.6546], ["Hf", 0.9719, 0.3243, 0.808], ["Hf", 0.8873, 0.3617, 0.525], ["Hf", 0.6005, 0.3345, 0.837], ["O", 0.4722, 0.2984, 0.5427], ["Hf", 0.3251, 0.8604, 0.9093], ["O", 0.3015, 0.7961, 0.4836], ["O", 0.9062, 0.8797, 0.7061], ["O", 0.6896, 0.0254, 0.5532], ["O", 0.8428, 0.9524, 0.6155], ["O", 0.4237, 0.2794, 0.844], ["Hf", 0.8735, 0.5913, 0.5926], ["O", 0.7591, 0.5671, 0.6433], ["Hf", 0.9214, 0.6268, 0.7965], ["O", 0.3117, 0.6108, 0.5464], ["O", 0.4708, 0.2792, 0.9476], ["O", 0.8814, 0.8757, 0.4557], ["O", 0.7522, 0.7305, 0.5706], ["Hf", 0.8673, 0.3419, 0.9193], ["Hf", 0.6533, 0.8732, 0.5911], ["O", 0.3145, 0.1984, 0.7521], ["O", 0.4873, 0.8551, 0.734], ["Hf", 0.6179, 0.7794, 0.7717], ["O", 0.7705, 0.2522, 0.5641], ["O", 0.2514, 0.4976, 0.8765], ["O", 0.9738, 0.9801, 0.8049], ["Hf", 0.4757, 0.8037, 0.6714], ["O", 0.7718, 0.4336, 0.9624], ["O", 0.3024, 0.9847, 0.546], ["O", 0.2089, 0.0005, 0.8614], ["Hf", 0.0422, 0.8353, 0.5986], ["O", 0.199, 0.1514, 0.5901], ["O", 0.764, 0.9269, 0.9585], ["Hf", 0.8146, 0.7192, 0.6841], ["O", 0.0136, 0.4599, 0.4888], ["O", 0.1082, 0.1277, 0.9808], ["O", 0.3476, 0.1317, 0.6664], ["Hf", 0.2904, 0.155, 0.8254], ["O", 0.6153, 0.1114, 0.9856], ["Hf", 0.7045, 0.1301, 0.7586], ["O", 0.0705, 0.0274, 0.4735], ["O", 0.018, 0.9714, 0.5547], ["Hf", 0.3736, 0.023, 0.7347], ["O", 0.9444, 0.7178, 0.6373], ["Hf", 0.0944, 0.294, 0.6081], ["Sc", 0.5716, 0.5162, 0.6464], ["Hf", 0.8784, 0.0882, 0.5712], ["O", 0.4602, 0.9609, 0.891], ["O", 0.9456, 0.1742, 0.623], ["O", 0.2428, 0.9642, 0.9518], ["O", 0.38, 0.3823, 0.454], ["Hf", 0.6853, 0.4722, 0.7505], ["O", 0.5993, 0.3916, 0.6956], ["Hf", 0.0943, 0.5769, 0.8843], ["O", 0.2381, 0.215, 0.4867], ["O", 0.9776, 0.9628, 0.8914], ["O", 0.0271, 0.5025, 0.8295], ["O", 0.6071, 0.6092, 0.9819], ["Hf", 0.0457, 0.9211, 0.7517], ["O", 0.3196, 0.9047, 0.6805], ["Hf", 0.9207, 0.0451, 0.6713], ["O", 0.5447, 0.1218, 0.7212], ["Sc", 0.1093, 0.1138, 0.9066], ["O", 0.9738, 0.2242, 0.8743], ["O", 0.7137, 0.6869, 0.9039], ["O", 0.1448, 0.3074, 0.6676], ["O", 0.2174, 0.9623, 0.7622], ["O", 0.789, 0.5175, 0.5353], ["O", 0.9644, 0.75, 0.9509], ["Hf", 0.8333, 0.821, 0.9105], ["O", 0.5822, 0.1641, 0.6234], ["Hf", 0.6145, 0.6212, 0.8577], ["O", 0.1468, 0.6201, 0.4612], ["O", 0.9694, 0.4329, 0.5835], ["Hf", 0.3511, 0.8017, 0.5456], ["O", 0.9535, 0.7233, 0.8615], ["O", 0.7993, 0.2871, 0.4762], ["O", 0.5844, 0.5088, 0.8023], ["Hf", 0.3588, 0.3733, 0.9032], ["O", 0.2251, 0.8152, 0.5959], ["O", 0.7919, 0.1246, 0.704], ["Sc", 0.1406, 0.5506, 0.5356], ["O", 0.677, 0.9493, 0.7795], ["O", 0.5213, 0.4735, 0.8823], ["Hf", 0.1455, 0.2413, 0.7289], ["Hf", 0.0733, 0.8679, 0.8459], ["O", 0.419, 0.7418, 0.946], ["O", 0.7985, 0.1553, 0.9298], ["Hf", 0.4959, 0.2371, 0.6725], ["Hf", 0.159, 0.0907, 0.5255], ["O", 0.209, 0.406, 0.5719], ["O", 0.5493, 0.5378, 0.4816], ["O", 0.0324, 0.3609, 0.7497], ["O", 0.6274, 0.1242, 0.451], ["O", 0.0976, 0.9669, 0.6409], ["O", 0.6429, 0.2994, 0.773], ["O", 0.1966, 0.7565, 0.8789], ["O", 0.747, 0.6822, 0.8094], ["O", 0.7571, 0.3772, 0.8678], ["O", 0.1289, 0.6158, 0.984], ["O", 0.5554, 0.8376, 0.0077], ["Hf", 0.2774, 0.9985, 0.6241], ["Hf", 0.6036, 0.1898, 0.5632], ["O", 0.0263, 0.6749, 0.5598], ["O", 0.5566, 0.5375, 0.5764], ["O", 0.2814, 0.4399, 0.959], ["O", 0.445, 0.6367, 0.6576], ["O", 0.4342, 0.3825, 0.6306], ["Sc", 0.8446, 0.0873, 0.8546], ["Hf", 0.395, 0.4375, 0.5716], ["O", 0.0424, 0.0911, 0.7186], ["O", 0.7397, 0.9335, 0.8668], ["O", 0.5375, 0.7861, 0.5414], ["O", 0.5356, 0.7735, 0.8294]]}, "structure_after_r2scan": {"lattice_angstrom": [[10.88, 0.0, 0.0], [0.0, 10.88, 0.0], [0.0, 0.0, 31.026]], "sites_fractional": [["Si", 0.9872, 0.9721, 0.4382], ["Si", 0.2854, 0.2776, 0.4424], ["Si", 0.0432, 0.5242, 0.4417], ["Si", 0.244, 0.7357, 0.4417], ["Si", 0.5471, 0.0334, 0.4228], ["Si", 0.7387, 0.2325, 0.434], ["Si", 0.4895, 0.4859, 0.4384], ["Si", 0.7779, 0.7665, 0.4507], ["Si", 0.1362, 0.375, 0.3973], ["Si", 0.3762, 0.1303, 0.3949], ["Si", 0.1275, 0.8661, 0.3956], ["Si", 0.3804, 0.6273, 0.3961], ["Si", 0.6279, 0.3769, 0.3942], ["Si", 0.8822, 0.1191, 0.395], ["Si", 0.6423, 0.8601, 0.3972], ["Si", 0.883, 0.6285, 0.4014], ["Si", 0.0039, 0.2523, 0.3523], ["Si", 0.2496, 0.9984, 0.3521], ["Si", 0.0004, 0.7463, 0.3513], ["Si", 0.2535, 0.5029, 0.3512], ["Si", 0.5035, 0.2536, 0.3497], ["Si", 0.7518, 0.0015, 0.3508], ["Si", 0.5026, 0.7522, 0.3517], ["Si", 0.7571, 0.5049, 0.353], ["Si", 0.125, 0.125, 0.3068], ["Si", 0.375, 0.375, 0.3068], ["Si", 0.125, 0.625, 0.3068], ["Si", 0.375, 0.875, 0.3068], ["Si", 0.625, 0.125, 0.3068], ["Si", 0.875, 0.375, 0.3068], ["Si", 0.625, 0.625, 0.3068], ["Si", 0.875, 0.875, 0.3068], ["Si", 0.0, 0.0, 0.263], ["Si", 0.25, 0.25, 0.263], ["Si", 0.0, 0.5, 0.263], ["Si", 0.25, 0.75, 0.263], ["Si", 0.5, 0.0, 0.263], ["Si", 0.75, 0.25, 0.263], ["Si", 0.5, 0.5, 0.263], ["Si", 0.75, 0.75, 0.263], ["Si", 0.125, 0.375, 0.2192], ["Si", 0.375, 0.125, 0.2192], ["Si", 0.125, 0.875, 0.2192], ["Si", 0.375, 0.625, 0.2192], ["Si", 0.625, 0.375, 0.2192], ["Si", 0.875, 0.125, 0.2192], ["Si", 0.625, 0.875, 0.2192], ["Si", 0.875, 0.625, 0.2192], ["Si", 0.0, 0.25, 0.1753], ["Si", 0.25, 0.0, 0.1753], ["Si", 0.0, 0.75, 0.1753], ["Si", 0.25, 0.5, 0.1753], ["Si", 0.5, 0.25, 0.1753], ["Si", 0.75, 0.0, 0.1753], ["Si", 0.5, 0.75, 0.1753], ["Si", 0.75, 0.5, 0.1753], ["Si", 0.125, 0.125, 0.1315], ["Si", 0.375, 0.375, 0.1315], ["Si", 0.125, 0.625, 0.1315], ["Si", 0.375, 0.875, 0.1315], ["Si", 0.625, 0.125, 0.1315], ["Si", 0.875, 0.375, 0.1315], ["Si", 0.625, 0.625, 0.1315], ["Si", 0.875, 0.875, 0.1315], ["Si", 0.9927, 0.9997, 0.0856], ["Si", 0.2495, 0.2521, 0.0869], ["Si", 0.9953, 0.4988, 0.0871], ["Si", 0.2494, 0.7528, 0.0864], ["Si", 0.4921, 0.0114, 0.0874], ["Si", 0.7479, 0.2502, 0.086], ["Si", 0.4957, 0.4987, 0.0874], ["Si", 0.7574, 0.7483, 0.0867], ["Si", 0.1159, 0.3684, 0.0441], ["Si", 0.367, 0.1289, 0.0391], ["Si", 0.1134, 0.8687, 0.0421], ["Si", 0.3683, 0.6197, 0.0429], ["Si", 0.6107, 0.366, 0.0433], ["Si", 0.8595, 0.1169, 0.0397], ["Si", 0.6318, 0.89, 0.0495], ["Si", 0.8691, 0.6162, 0.0402], ["Si", 0.0051, 0.2401, 0.9958], ["Si", 0.2104, 0.0217, 0.0011], ["Si", 0.0213, 0.7134, 0.9972], ["Si", 0.2278, 0.5068, 0.0009], ["Si", 0.5144, 0.2255, 0.9926], ["Si", 0.7522, 0.0729, 0.9713], ["Si", 0.4969, 0.7057, 0.9898], ["Si", 0.7118, 0.5088, 0.0008], ["Hf", 0.6434, 0.6377, 0.5269], ["O", 0.8562, 0.1917, 0.7946], ["O", 0.9063, 0.6516, 0.7339], ["O", 0.4323, 0.0337, 0.8032], ["O", 0.0057, 0.2197, 0.5406], ["O", 0.4705, 0.9053, 0.6113], ["O", 0.9978, 0.4648, 0.9203], ["O", 0.1326, 0.2198, 0.8037], ["O", 0.0616, 0.77, 0.7892], ["O", 0.241, 0.228, 0.89], ["O", 0.6556, 0.1482, 0.8388], ["O", 0.6619, 0.6598, 0.7253], ["Hf", 0.575, 0.9831, 0.8452], ["O", 0.8409, 0.4587, 0.7815], ["O", 0.6659, 0.8248, 0.6558], ["Hf", 0.9763, 0.3299, 0.8081], ["Hf", 0.8894, 0.3676, 0.5255], ["Hf", 0.6, 0.3363, 0.8378], ["O", 0.4783, 0.3055, 0.5418], ["Hf", 0.3305, 0.8643, 0.9113], ["O", 0.3026, 0.8002, 0.4842], ["O", 0.9074, 0.8907, 0.7064], ["O", 0.6939, 0.0312, 0.5536], ["O", 0.8415, 0.9624, 0.6161], ["O", 0.4247, 0.2766, 0.8449], ["Hf", 0.8782, 0.6001, 0.5927], ["O", 0.7673, 0.575, 0.6447], ["Hf", 0.9263, 0.6322, 0.7981], ["O", 0.3179, 0.617, 0.5468], ["O", 0.4718, 0.2766, 0.9468], ["O", 0.8817, 0.8797, 0.4588], ["O", 0.7596, 0.7397, 0.5707], ["Hf", 0.8656, 0.3405, 0.9191], ["Hf", 0.6589, 0.881, 0.5924], ["O", 0.3173, 0.1982, 0.7534], ["O", 0.4906, 0.8541, 0.7362], ["Hf", 0.6238, 0.7841, 0.7743], ["O", 0.77, 0.2606, 0.5624], ["O", 0.2487, 0.499, 0.8781], ["O", 0.9752, 0.9848, 0.8081], ["Hf", 0.4812, 0.8125, 0.6721], ["O", 0.7659, 0.4305, 0.9615], ["O", 0.3058, 0.9904, 0.5462], ["O", 0.2119, 0.0029, 0.8632], ["Hf", 0.0491, 0.8425, 0.5994], ["O", 0.1989, 0.155, 0.5912], ["O", 0.7686, 0.9299, 0.9596], ["Hf", 0.822, 0.7244, 0.686], ["O", 0.0185, 0.4648, 0.4906], ["O", 0.1098, 0.1261, 0.9803], ["O", 0.3499, 0.1413, 0.6656], ["Hf", 0.291, 0.1544, 0.8271], ["O", 0.6126, 0.1111, 0.9857], ["Hf", 0.7034, 0.135, 0.7597], ["O", 0.0712, 0.0341, 0.4747], ["O", 0.0199, 0.9776, 0.5556], ["Hf", 0.3791, 0.023, 0.7374], ["O", 0.9497, 0.7256, 0.6375], ["Hf", 0.098, 0.3004, 0.6093], ["Sc", 0.5788, 0.5257, 0.6465], ["Hf", 0.8805, 0.0945, 0.5709], ["O", 0.4638, 0.9705, 0.8932], ["O", 0.9468, 0.1816, 0.6231], ["O", 0.2494, 0.9649, 0.9543], ["O", 0.3833, 0.3876, 0.4544], ["Hf", 0.6838, 0.4757, 0.7511], ["O", 0.6017, 0.4003, 0.6956], ["Hf", 0.0946, 0.5803, 0.8878], ["O", 0.2418, 0.2209, 0.4878], ["O", 0.9793, 0.9687, 0.8928], ["O", 0.0265, 0.5066, 0.8321], ["O", 0.6089, 0.6086, 0.9836], ["Hf", 0.0445, 0.9285, 0.7538], ["O", 0.3285, 0.916, 0.6815], ["Hf", 0.92, 0.054, 0.672], ["O", 0.5441, 0.1206, 0.7205], ["Sc", 0.1063, 0.1192, 0.9075], ["O", 0.9734, 0.2246, 0.8739], ["O", 0.7189, 0.6904, 0.9038], ["O", 0.1449, 0.3132, 0.6686], ["O", 0.2177, 0.9665, 0.7633], ["O", 0.7916, 0.5242, 0.5373], ["O", 0.9694, 0.7558, 0.9512], ["Hf", 0.8375, 0.8263, 0.9115], ["O", 0.5902, 0.1707, 0.6243], ["Hf", 0.616, 0.6226, 0.8595], ["O", 0.1484, 0.6257, 0.4611], ["O", 0.9754, 0.4393, 0.5836], ["Hf", 0.3576, 0.8081, 0.5463], ["O", 0.9597, 0.7259, 0.8636], ["O", 0.801, 0.2972, 0.4753], ["O", 0.5863, 0.5118, 0.8034], ["Hf", 0.3604, 0.3748, 0.9038], ["O", 0.2307, 0.822, 0.5966], ["O", 0.7906, 0.1346, 0.7046], ["Sc", 0.1437, 0.5551, 0.5374], ["O", 0.6829, 0.954, 0.7812], ["O", 0.5219, 0.474, 0.8822], ["Hf", 0.1495, 0.2464, 0.7298], ["Hf", 0.0784, 0.8681, 0.8487], ["O", 0.427, 0.742, 0.9453], ["O", 0.7974, 0.1596, 0.9318], ["Hf", 0.5004, 0.2429, 0.6728], ["Hf", 0.1621, 0.098, 0.5262], ["O", 0.216, 0.413, 0.5728], ["O", 0.5511, 0.5495, 0.4808], ["O", 0.0458, 0.3738, 0.7512], ["O", 0.6327, 0.1278, 0.451], ["O", 0.0994, 0.9712, 0.6433], ["O", 0.6364, 0.3041, 0.7736], ["O", 0.1999, 0.7582, 0.8832], ["O", 0.752, 0.6835, 0.8112], ["O", 0.7608, 0.3795, 0.867], ["O", 0.1338, 0.6177, 0.9835], ["O", 0.5568, 0.8337, 0.0092], ["Hf", 0.2803, 0.0056, 0.6251], ["Hf", 0.6047, 0.1941, 0.5636], ["O", 0.0317, 0.6808, 0.5612], ["O", 0.5601, 0.5504, 0.5773], ["O", 0.2922, 0.4407, 0.9611], ["O", 0.4521, 0.6451, 0.6592], ["O", 0.447, 0.3898, 0.6298], ["Sc", 0.8553, 0.0847, 0.8518], ["Hf", 0.4025, 0.4461, 0.5713], ["O", 0.0439, 0.0981, 0.7187], ["O", 0.7452, 0.9356, 0.8677], ["O", 0.5444, 0.7946, 0.5418], ["O", 0.5373, 0.7772, 0.8319]]}, "definitions": "The barrier for holes is the channel's valence edge less the insulator's, and that for electrons is the insulator's conduction edge less the channel's. By our own rule, the glass's valence edge passes over one filled level for every 20 anions, which in oxides usually puts it 0.2 to 0.7 eV under the highest, and with nitrogen can put it further. Its conduction edge passes over up to as many empty levels that are spread over fewer than ten atoms.", "run_times": ["r²SCAN and HSE06 on the channel's crystal in our DFT code (8 atoms): 26 s on 16 vCPUs (Intel Xeon).", "melt, quench and vibrations of the glass with PET-MAD, 6 runs (106 atoms): 2,211 to 2,326 s each on 4 vCPUs (AMD EPYC).", "r²SCAN relaxation of the glass in our DFT code, 6 runs (106 atoms): 157 to 809 s each on 16 vCPUs (AMD EPYC, Intel Xeon).", "levels of the glass in our DFT code, once with HSE06 and twice with dielectric-dependent PBE0, 6 runs (106 atoms): 526 to 819 s each on 16 vCPUs (AMD EPYC, Intel Xeon).", "melt and quench of the insulator on the channel with PET-MAD, 4 runs (216 atoms): 538 to 794 s each on 16 vCPUs (AMD EPYC, Intel Xeon).", "r²SCAN dynamics of the stack in our DFT code, 156 runs (216 atoms): 616 to 4,012 s each on 16 vCPUs (AMD EPYC, Intel Xeon).", "r²SCAN relaxation of the stack in our DFT code, 8 runs (216 atoms): 169 to 256 s each on 16 vCPUs (AMD EPYC, Intel Xeon)."]}